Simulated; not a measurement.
{"material": "amorphous Zr₆₆Hf₃₄ oxide", "nominal_atomic_percent": {"Hf": 11.33, "O": 66.67, "Zr": 22.0}, "how_its_cells_were_made": "The learned potential PET-MAD-S 1.6 cooled 6 melts of about 100 atoms (starting temperature 4300 to 4500 K) at 94 to 99 K/ps, with its pressure corrected to DFT's, to 45% of their starting temperature, and then to 300 K in a few ps. VASP, in r²SCAN+rVV10 without spin, then relaxed each glass's atoms and volume at 0 K. Springs kept the hot anions from pairing. So fast a quench leaves more disorder than a real glass has, and the composition may really crystallise or unmix.", "cells": 6, "density": {"method": "The volume that VASP's r²SCAN+rVV10 gave after the learned potential's quench.", "known_error": "It was 4% from the measured density (root mean square) in 45 oxide glasses and dense films.", "g_per_cm3": 6.93}, "thermal_conductivity": {"method": "Calculated by the harmonic theory of Allen and Feldman, in r²SCAN+rVV10 without spin, by our plane-wave PAW DFT code. That relaxed each cell's atoms again at its volume, to 0.003 eV/Å, and found its force constants by perturbation theory, at 500 eV and Γ. They were interpolated to 4×4×4 wavevectors, with the long-ranged forces of the Born charges. A mode's diffusivity sums its couplings to the others by the heat flux, and we gave that sum's delta function a Gaussian's standard deviation of 1.1 to 1.2 meV, which is four spacings of the lower half of the modes. The modes have Bose–Einstein statistics, and the structure is frozen at every temperature. Anharmonicity, the long free paths of sound waves, any electrons' heat and a film's interfaces are left out.", "known_error": "It usually reads low, and it failed its check on films. For about 55 bulk oxide glasses at room temperature, it gave a median 0.8 of the measured value, and 0.65 to 1.1 for eight in ten. About a quarter of those were measured as diffusivities, which we multiplied by our own heat capacities. For 19 oxide and nitride films the median was 0.8 too, but that range was 0.5 to 1.6, and it predicted the changes between one laboratory's films no better than assuming none. In–Zn and In–Ga–Zn oxides read 0.45 to 0.75, and no oxide of Hf or Zr could be checked. Other temperatures are nearly unchecked, and the cold values can be much lower still, as Si₃N₄'s was at 100 K.", "numerical_tests": "In tests on three to fourteen oxide cells each, other k-points, a higher cutoff or HSE06 moved the value at 300 K by under 2%. Twice the atoms moved Al₂O₃'s by 2%, and SiO₂'s by −1 ± 8%. VASP's force constants, with our own sum, agreed within 3% in two cells.", "cautions": ["Some of these results are doubtful; see the notes after them."], "at_300_k_w_per_m_k": 0.96, "its_standard_error_over_the_cells": 0.02, "by_cell_at_300_k_w_per_m_k": {"1": 0.969, "2": 0.915, "3": 0.988, "4": 0.999, "5": 0.89, "6": 1.0}, "thermal_diffusivity_at_300_k_mm2_per_s": 0.374, "by_temperature_w_per_m_k": {"100 K": 0.455, "150 K": 0.648, "200 K": 0.79, "250 K": 0.89, "300 K": 0.96, "400 K": 1.05, "500 K": 1.09, "600 K": 1.12}, "notes_on_the_results": {"cautions": ["In cell 6, the Bragg reflections are near or over our limit for a glass, so there may be some crystalline order.", "In cells 1 and 6, some interpolated modes away from Γ are imaginary, and are left out."]}}, "minimum_thermal_conductivity": {"method": "Cahill and Pohl's formula, for comparison, with the speeds of sound from Voigt's averages of VASP's r²SCAN+rVV10 elastic constants. For those a learned potential proposed how the ions follow a strain.", "known_error": "For about 75 oxides and nitrides, the value at 300 K was a median 1.0 times the measured one, and 0.7 to 1.6 for eight in ten. Such cells' Young's moduli average about a fifth under the measured ones, so the speeds are probably a tenth low.", "longitudinal_and_transverse_speeds_km_per_s": [5.42, 2.74], "at_300_k_w_per_m_k": 1.0, "at_high_temperature_w_per_m_k": 1.1}, "thermodynamics": {"method": "Our harmonic sums over the same r²SCAN+rVV10 modes of our DFT code, at constant volume.", "known_error": "They weren't checked against measurements. They leave out anharmonicity, expansion, the glass transition and the configurational entropy.", "heat_capacity_j_per_g_k": {"100 K": 0.145, "150 K": 0.226, "200 K": 0.29, "250 K": 0.337, "300 K": 0.371, "400 K": 0.414, "500 K": 0.438, "600 K": 0.452}, "vibrational_entropy_at_300_k_j_per_k_and_mole_of_atoms": 19.2, "zero_point_energy_mev_per_atom": 68.1}, "vibrations": {"method": "Our sums over the same harmonic r²SCAN+rVV10 modes and Allen–Feldman diffusivities of our DFT code, with the cells pooled. A participation ratio is 1 where all atoms share a mode's energy equally.", "known_error": "They weren't checked against measurements. In four cells of various glasses, VASP's wavenumbers agreed within about 5 cm⁻¹ (root mean square). So small a cell describes the lowest band poorly, and overstates a localised mode's participation ratio.", "columns": ["per cent of the modes", "their mean diffusivity in mm²/s", "per cent of the conductivity at 300 K", "their mean participation ratio at Γ", "per cent of the infrared intensity at Γ, by the Born charges of every cell"], "by_wavenumber_per_cm": {"0 to 50": [1.4, 0.985, 5.0, 0.16, 0.2], "50 to 100": [6.0, 0.563, 11.8, 0.22, 0.8], "100 to 150": [9.1, 0.454, 14.1, 0.27, 1.5], "150 to 200": [8.7, 0.414, 12.0, 0.35, 3.9], "200 to 250": [8.7, 0.366, 10.2, 0.4, 6.9], "250 to 300": [8.6, 0.329, 8.7, 0.42, 12.1], "300 to 350": [8.1, 0.315, 7.4, 0.43, 16.2], "350 to 400": [7.3, 0.329, 6.5, 0.4, 14.3], "400 to 450": [7.6, 0.336, 6.4, 0.38, 13.8], "450 to 500": [7.5, 0.323, 5.6, 0.36, 10.3], "500 to 550": [6.9, 0.286, 4.2, 0.34, 7.4], "550 to 600": [6.1, 0.264, 3.1, 0.3, 5.2], "600 to 650": [3.4, 0.235, 1.4, 0.28, 2.6], "650 to 700": [3.6, 0.268, 1.5, 0.31, 1.6], "700 to 750": [3.5, 0.262, 1.3, 0.24, 1.4], "750 to 800": [2.7, 0.167, 0.6, 0.15, 1.3], "800 to 850": [0.9, 0.076, 0.1, 0.06, 0.5], "850 to 900": [0.1, 0.135, 0.0, null, 0.0]}}, "dielectric_response": {"method": "Perturbation theory in r²SCAN+rVV10 by our DFT code, on a shifted 2×2×2 mesh, with the ions' part from the harmonic modes at Γ. One soft mode can dominate that part in a cell, so these are medians over every cell.", "known_error": "These weren't themselves checked against measurements. In 356 oxide cells both constants were a median 2% above those of a method in VASP, whose static constant erred by about 25% against measured oxides. That one was 1.6 to 1.8 times too high for five of nine films with much La or Zr, and only 0.4 to 0.6 of the four highest measured constants, those of Nb₂O₅, SrTa₂O₆, LaLuO₃ and a bismuth borate.", "electronic_dielectric_constant": 4.68, "static_dielectric_constant": 23.6, "mean_born_charges_e": {"Hf": 5.06, "O": -2.57, "Zr": 5.18}}, "run_times": ["r²SCAN+rVV10 relaxation, perturbation theory with a field and Allen–Feldman sums in our DFT code, 6 runs (99 to 102 atoms): 556 to 755 s each on 16 vCPUs (AMD EPYC)."]}